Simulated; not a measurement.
{"formula": "YMnO3", "space_group": "P6_3cm", "property": "electric field gradients and quadrupole couplings", "method": {"name": "r²SCAN+U (U = 1.7 eV on Mn)", "program": "dft", "known_error": "In our tests on 74 crystals, none a known magnet or with a U, 83 quadrupole couplings lay typically 10% from the measured ones, but small ones can be far off, and in four salts with nearly degenerate d orbitals Fe's Mössbauer splittings were mostly 1.6 to 3 times too large."}, "notes": ["The gradients are for atoms at rest. Vzz is the tensor's principal value of largest size. A coupling is the size of eQVzz/h, for the isotope's tabulated quadrupole moment Q (Stone, IAEA, INDC(NDS)-0833, 2021). A site's number counts its element's sites in the structure's order.", "The remaining notes are on the crystal's structure and ground state.", "In our tests on oxides, the gap in r²SCAN with a U missed measured ones by 0.5 eV on average, and was about as often too wide as too narrow.", "r²SCAN+U can choose the wrong magnetic order, or give one to a crystal that really has none."], "caution": "The crystal's structure or ground state is in some doubt; see the notes after the results.", "values": {"sites": {"Y1": {"Vzz_1e21_V_per_m2": -0.178, "asymmetry": 0.27}, "Y2": {"Vzz_1e21_V_per_m2": 5.52, "asymmetry": 0.01}, "Mn": {"Vzz_1e21_V_per_m2": -0.76, "asymmetry": 0.55, "isotope": "55Mn", "quadrupole_coupling_size_MHz": 6.09, "highest_NQR_line_MHz": 1.74}, "O1": {"Vzz_1e21_V_per_m2": -7.48, "asymmetry": 0.02, "isotope": "17O", "quadrupole_coupling_size_MHz": 4.63, "highest_NQR_line_MHz": 1.39}, "O2": {"Vzz_1e21_V_per_m2": -7.03, "asymmetry": 0.03, "isotope": "17O", "quadrupole_coupling_size_MHz": 4.35, "highest_NQR_line_MHz": 1.31}, "O3": {"Vzz_1e21_V_per_m2": 4.53, "asymmetry": 0.15, "isotope": "17O", "quadrupole_coupling_size_MHz": 2.8, "highest_NQR_line_MHz": 0.837}, "O4": {"Vzz_1e21_V_per_m2": 4.57, "asymmetry": 0.07, "isotope": "17O", "quadrupole_coupling_size_MHz": 2.83, "highest_NQR_line_MHz": 0.847}}}, "structure": {"cell": {"a": 6.138, "c": 11.446}, "sites": [["Y", "2a", 0, 0, 0], ["Y", "4b", "1/3", "2/3", 0.044], ["Mn", "6c", 0.3338, 0, 0.2753], ["O", "2a", 0, 0, 0.2986], ["O", "4b", "1/3", "2/3", 0.2561], ["O", "6c", 0.3066, 0, 0.1122], ["O", "6c", 0.3596, 0, 0.4383]], "relaxed_in": "r²SCAN+U (U = 1.7 eV on Mn)", "starting_structure": "a measured one from the Crystallography Open Database"}, "ground_state": {"method": "r²SCAN+U", "program": "dft", "energy_above_hull_meV_per_atom": 0, "magnetic_order": "ferrimagnetic", "kind_of_order_is_decided_in_this_method": false}, "notes_on_the_results": {"notes": ["By Löwdin's projections, Mn's d orbitals hold 5.05 electrons, and dxy + dx²−y² − (dxz + dyz)/2 − dz² is +0.20, with z along the axis of Vzz. These counts move charge from anions to cations, so they compare only between sites with like neighbours, and to about 0.03 electron. A positive imbalance makes Vzz more positive, but uneven p orbitals, which aren't counted, often outweigh it.", "The gradients are those of the magnetic state, whose order, uneven filling of the orbitals or slight distortion can give a site a gradient or an asymmetry that the structure's symmetry forbids. Where it makes a site's atoms differ, the largest is given. Vzz runs from −0.76 to +0.72 at Mn. An NQR line leaves out the hyperfine field of that order, which would split it.", "The remaining notes are on the crystal's structure and ground state.", "The magnetic order is undecided, since the lowest states are too close to rank with confidence.", "The gap depends on the order: in r²SCAN+U and on the same k-points, another state, with opposed spins and no net moment, has a gap that is 0.06 eV wider.", "The electrons with a U may settle in several states, and this is the lowest that a search found in this cell."]}, "run_times": {"this_property": ["r²SCAN+U single point with electric field gradients (30 atoms, 320 k-points, spin-polarised): 1.9 min on 16 vCPUs (AMD EPYC).", "r²SCAN+U single point (30 atoms, 320 k-points, spin-polarised): 2.8 min on 16 vCPUs (AMD EPYC).", "Together these used 74 vCPU-minutes."]}}